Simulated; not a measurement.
{"formula": "K2PtTeS", "space_group": "Imm2", "property": "refractive index and optical absorption", "method": {"name": "r²SCAN+rVV10 by independent particles, moved to HSE06's gap, without excitons, local fields, phonons or spin–orbit coupling", "program": "dft", "known_error": "In our tests on 54 crystals with direct gaps over 1.2 eV, it missed the refractive index measured below the gap by 3% on average, while Abbe numbers were about a quarter too high, and absorption near the edge was often only half the measured."}, "notes": ["If p, d or f levels of Pt and Te form a band edge, spin–orbit coupling mixes them, which can brighten a weak or forbidden transition, though not one that parity forbids, and can shrink the spread between polarisations.", "The onsets share the error of HSE06's gap. In our tests on nine compounds of Pd, Pt or Ir without moments, none an oxide, fluoride or chloride, HSE06 missed the measured gap by 0.3 eV on average, either way.", "Coordinates of k are in the reciprocal axes of the conventional cell.", "The remaining notes are on the crystal's structure and ground state.", "The gap in r²SCAN+rVV10 is typically 20 to 30% too narrow, by our tests.", "With spin–orbit coupling a gap in r²SCAN+rVV10 is usually too narrow, so it needn't be nearer the real one than the gap without."], "caution": "Some of these results are doubtful; see the notes after them.", "structure": {"cell": {"a": 3.77, "b": 9.847, "c": 7.469}, "sites": [["K", "4d", 0, 0.1945, 0], ["Pt", "2a", 0, 0, 0.4496], ["Te", "2b", 0, 0.5, 0.1914], ["S", "2b", 0, 0.5, 0.748]], "relaxed_in": "r²SCAN+rVV10", "starting_structure": "a calculated one from the Open Quantum Materials Database"}, "values": {"refractive_index_at_long_wavelengths": 2.43, "electronic_permittivity": 5.89, "refractive_index_at_589_nm": 2.68, "refractive_index_at_589_nm_by_polarisation": {"along a": 3.14, "along b": 2.12, "along c": 2.68}, "birefringence_at_long_wavelengths": 0.727, "birefringence_at_589_nm": 1.027, "abbe_number": null, "onset_of_direct_absorption_at_1_per_μm_eV": 2.66, "onset_above_band_gap_eV": 0.71, "onset_of_direct_absorption_at_10_per_μm_eV": 2.79, "direct_absorption_at_589_nm_per_μm": 0, "efficiency_of_an_ideal_solar_cell_0.5_μm_thick_by_direct_absorption_percent": 6.8}, "ground_state": {"method": "r²SCAN+rVV10", "program": "dft", "energy_above_hull_meV_per_atom": 43, "magnetic_order": "none"}, "notes_on_the_results": {"notes": ["Every transition is moved up by 0.76 eV, which makes the least direct gap 2.57 eV, as in HSE06. The band gap in HSE06 is 1.95 eV, and without phonons nothing is absorbed between the two.", "The transition across r²SCAN+rVV10's least direct gap, at a point near k = (0.23, 0, 0.51), is weak: its Kane energy 2|p|²/m is 0.01 eV, as a mean over polarisations (0.00 along a, 0.03 along b and 0.00 along c). The first transition at that point whose mean Kane energy is 1 eV or more lies 1.19 eV higher.", "Some polarisation reaches 1 per μm at 2.61 eV, and at 2.82 eV all of them do, a spread of 0.21 eV. By axis, it is first reached at 2.72 eV along a, 2.64 eV along b and 2.61 eV along c.", "Up to 10 eV, the mean ε₂, smoothed by 0.1 eV, has peaks of 5.6 at 3.2 eV, 8.3 at 3.9 eV, 5.5 at 4.7 eV and 8.2 at 5.9 eV.", "The mean index rises by 0.3344 from 656 to 486 nm, for an Abbe number of 5.0, which doesn't count, since the crystal absorbs at or near those wavelengths.", "Sunlight (AM1.5G) offers 15.7 mA/cm² above the band gap of 1.95 eV, of which a film 500 nm thick on a mirror, with no reflection at its front, absorbs 4.6 by direct transitions. With only the radiative loss of a perfect absorber with that gap, a film's efficiency would be 6.8%. With so indirect a gap a real film also absorbs with a phonon's help, as silicon does, and could be far more efficient.", "Spin–orbit coupling, which is left out, narrows the least direct gap by 0.24 eV, and may move the onsets by as much."]}, "run_times": {"this_property": ["HSE06 single point with band energies (5 atoms, 135 k-points, bands at 9 k-points): 11 s on 16 vCPUs (AMD EPYC).", "r²SCAN+rVV10 single point with independent-particle optics (5 atoms, 135 k-points, 60 bands, k·p interpolation between the k-points): 30 s on 4 vCPUs (Intel Xeon).", "r²SCAN+rVV10 single point with independent-particle optics (5 atoms, 135 k-points, 1 k-point for the optics, 15 empty bands): 18 s on 4 vCPUs (Intel Xeon).", "Together these used 6.1 vCPU-minutes."]}}